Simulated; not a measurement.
{"formula": "Ag3PS4", "space_group": "P-43n", "property": "infrared spectrum", "method": {"name": "r²SCAN, from the harmonic vibrations at Γ and the Born charges", "program": "dft", "known_error": "In our tests of r²SCAN on 200 measured infrared and Raman lines of 41 crystals, half of the frequencies were within 1.6% and nine in ten within 7%, soft ones worst, but no intensity was compared with a measurement."}, "notes": ["By symmetry, the optical modes are A1 + 3E, seen in Raman spectra alone; 6T2, seen in both Raman and infrared spectra; and 2A2 + 6T1, seen in neither.", "Only a few kinds of bond are examined in naming a mode's motion, so it may also stretch others.", "The lines are at their harmonic, transverse frequencies, and a negative one is imaginary. Stability away from Γ wasn't calculated. Intensities are areas, averaged over directions and for a mole of the formula as it's written. A relative one has the largest as 100, and is null where symmetry forbids the line. Only the main shares of the kinetic energy are given.", "The remaining notes are on the crystal's structure and ground state.", "r²SCAN puts Cu's and Ag's filled d levels too high, so such a compound's gap is typically 0.6 to 1.1 eV too narrow, and can close."], "caution": "Some of these results are doubtful; see the notes after them.", "values": {"infrared_active_lines": 6, "strongest_line_cm-1": 496, "its_intensity_km_per_mol": 1791, "total_intensity_km_per_mol": 2321, "highest_polar_longitudinal_frequency_cm-1": 524, "lines": [{"frequency_cm-1": -9, "symmetry": "E", "relative_intensity": null, "raman_active": true, "kinetic_energy": "Ag 100%"}, {"frequency_cm-1": 27, "symmetry": "A2", "relative_intensity": null, "raman_active": false, "kinetic_energy": "Ag 100%"}, {"frequency_cm-1": 35, "symmetry": "T2", "relative_intensity": 2, "raman_active": true, "kinetic_energy": "Ag 91%"}, {"frequency_cm-1": 42, "symmetry": "T1", "relative_intensity": null, "raman_active": false, "kinetic_energy": "Ag 85%"}, {"frequency_cm-1": 67, "symmetry": "T1", "relative_intensity": null, "raman_active": false, "kinetic_energy": "Ag 91%"}, {"frequency_cm-1": 69, "symmetry": "T2", "relative_intensity": 0, "raman_active": true, "kinetic_energy": "Ag 81%, S 19%"}, {"frequency_cm-1": 98, "symmetry": "T2", "relative_intensity": 14, "raman_active": true, "kinetic_energy": "S 58%, Ag 33%", "motion": "stretches Ag–S"}, {"frequency_cm-1": 147, "symmetry": "T2", "relative_intensity": 5, "raman_active": true, "kinetic_energy": "S 68%, Ag 25%", "motion": "stretches Ag–S"}, {"frequency_cm-1": 181, "symmetry": "T1", "relative_intensity": null, "raman_active": false, "kinetic_energy": "S 62%, P 27%", "motion": "shifts PS₄ groups"}, {"frequency_cm-1": 190, "symmetry": "T1", "relative_intensity": null, "raman_active": false, "kinetic_energy": "S 91%", "motion": "turns PS₄ groups"}, {"frequency_cm-1": 215, "symmetry": "E", "relative_intensity": null, "raman_active": true, "kinetic_energy": "S 100%", "motion": "bends PS₄ groups"}, {"frequency_cm-1": 240, "symmetry": "E", "relative_intensity": null, "raman_active": true, "kinetic_energy": "S 100%", "motion": "bends PS₄ groups"}, {"frequency_cm-1": 267, "symmetry": "T1", "relative_intensity": null, "raman_active": false, "kinetic_energy": "S 88%", "motion": "bends PS₄ groups"}, {"frequency_cm-1": 276, "symmetry": "T2", "relative_intensity": 9, "raman_active": true, "kinetic_energy": "S 80%, P 17%", "motion": "bends PS₄ groups"}, {"frequency_cm-1": 399, "symmetry": "A2", "relative_intensity": null, "raman_active": false, "kinetic_energy": "S 100%", "motion": "stretches P–S symmetrically"}, {"frequency_cm-1": 406, "symmetry": "A1", "relative_intensity": null, "raman_active": true, "kinetic_energy": "S 100%", "motion": "stretches P–S symmetrically"}, {"frequency_cm-1": 496, "symmetry": "T2", "relative_intensity": 100, "raman_active": true, "kinetic_energy": "P 60%, S 40%", "motion": "stretches P–S antisymmetrically"}, {"frequency_cm-1": 526, "symmetry": "T1", "relative_intensity": null, "raman_active": false, "kinetic_energy": "P 62%, S 38%", "motion": "stretches P–S antisymmetrically"}]}, "structure": {"cell": {"a": 6.926}, "sites": [["Ag", "6c", 0.25, 0.5, 0], ["P", "2a", 0, 0, 0], ["S", "8e", 0.1718, 0.1718, 0.1718]], "relaxed_in": "r²SCAN", "starting_structure": "a calculated one from the Open Quantum Materials Database"}, "ground_state": {"method": "r²SCAN", "program": "dft", "energy_above_hull_meV_per_atom": 27, "magnetic_order": "none"}, "notes_on_the_results": {"notes": ["The Born charges, as means over directions and each element's atoms, are 1.22 for Ag, 3.11 for P and −1.69 for S. A line's dipole needn't follow from the mean Born charges, since their principal values run from 0.80 to 1.43 for Ag and from −2.79 to −1.14 for S. A flat surface's strongest phonon polariton, at which the permittivity is −1, lies at 520 cm⁻¹.", "The lowest vibration at Γ, at 9i cm⁻¹, is too near zero to tell whether the crystal would distort.", "The remaining notes are on the crystal's structure and ground state.", "The crystal lies 27 meV per atom above another structure of this formula, a measured one (COD 1510028) in space group Pmn2_1."]}, "run_times": {"this_property": ["r²SCAN DFPT Γ-point phonons, permittivity and Born charges with their ground state (16 atoms, 5×5×5 k-mesh, further k-points of its own for the field's response): 79 s on 16 vCPUs (AMD EPYC)."]}}